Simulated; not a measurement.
{"formula": "MgZn2BeO4", "space_group": "I-42m", "property": "lattice thermal conductivity", "of": {"temperature_K": 600}, "method": {"name": "the phonons' Boltzmann equation with three-phonon, four-phonon and isotope scattering, and wave-like tunnelling between branches, on forces from r²SCAN", "program": "The DFT code, phono3py 4.13 and FourPhonon 1.3, with our own scripts for the force constants", "known_error": "In our test of r²SCAN near 300 K on 44 crystals that are bonded in three dimensions, it lay typically 13% above single crystals' measured values and 50% above polycrystals', and one in ten was off by a factor of 2."}, "notes": ["Mg and Zn are ordered here on sites with like surroundings, over which a real sample may mix them at random. The conductivity is the ordered model's. Scattering by disorder is left out, so the disordered alloy's may be several times lower, above all where it mixes unlike masses.", "The conductivity is a mean over directions, for the perfect lattice as it is at 0 K, whether or not that survives to this temperature.", "The force constants were fitted to the forces in 140 randomly displaced supercells, with Born charges found by perturbation theory with r²SCAN.", "The strongest bonds set the cubic forces' share, which says little of a loosely held atom.", "The carriers' medians are weighted by the heat that each mode carries, and that of the free path needn't be the product of the other two. These medians follow whichever modes still carry the heat, so more scattering can raise them.", "Branches are counted from the lowest at each wavevector.", "The phonons' mesh has 1,210 wavevectors, and a listed mode's share of the heat is that of all its equivalent wavevectors together. The modes nearest Γ also stand for the longer waves that the mesh misses, so their shares, and those of the lowest frequencies, depend on the mesh.", "Tunnelling between branches is in the conductivity, and is left out of the shares of the heat and of the medians.", "The grains' walls are taken to scatter every phonon. The values by axis within one grain have the bulk crystal's tunnelling.", "Wavevectors q are in the reciprocal axes of the conventional cell.", "The remaining notes are on the crystal's structure and ground state.", "The gap in r²SCAN is typically 20 to 30% too narrow, by our tests."], "values": {"conductivity_W_per_m_K": 12, "conductivity_by_axis_W_per_m_K": {"a": 13, "b": 13, "c": 11}, "isotopically_pure_conductivity_W_per_m_K": 13, "conductivity_in_100_nm_grains_W_per_m_K": 8.6, "conductivity_by_axis_within_one_100_nm_grain_W_per_m_K": {"a": 9.3, "b": 9.3, "c": 7.1}, "frequency_below_which_heat_is_carried_in_100_nm_grains_cm-1": {"50%": 111, "90%": 268}, "percent_of_heat_by_the_lowest_three_branches_in_100_nm_grains": 65, "lattice_thermal_diffusivity_mm2_per_s": 3.4, "isochoric_heat_capacity_MJ_per_m3_K": 3.65, "heat_carriers": {"median_free_path_nm": 27, "median_speed_km_per_s": 3.6, "median_lifetime_ps": 7.1, "percent_of_heat_capacity_that_carries_half_the_heat": 1.5}, "frequency_below_which_heat_is_carried_cm-1": {"50%": 93, "90%": 244}, "percent_of_heat_by_frequency_cm-1": {"0 to 50": 24, "50 to 100": 33, "100 to 150": 21, "150 to 200": 7, "200 to 250": 7, "250 to 300": 4, "over 300": 4}, "percent_of_heat_by_branch": {"1": 28, "2": 24, "3": 23, "4": 5, "5": 3, "6": 2, "7 to 24": 16}, "modes_that_carry_the_most_heat": [{"branch": 3, "at": "q = (1/11, 0, 0)", "equivalent_wavevectors": 4, "frequency_cm-1": 47, "speed_km_per_s": 6.6, "lifetime_ps": 37, "percent_of_heat": 4.0}, {"branch": 3, "at": "q = (1/11, 0, 1/5)", "equivalent_wavevectors": 8, "frequency_cm-1": 77, "speed_km_per_s": 7.0, "lifetime_ps": 16, "percent_of_heat": 3.6}, {"branch": 1, "at": "q = (1/11, 0, 0)", "equivalent_wavevectors": 4, "frequency_cm-1": 24, "speed_km_per_s": 3.6, "lifetime_ps": 91, "percent_of_heat": 2.9}, {"branch": 2, "at": "q = (1/11, 0, 0)", "equivalent_wavevectors": 4, "frequency_cm-1": 32, "speed_km_per_s": 4.5, "lifetime_ps": 60, "percent_of_heat": 2.9}, {"branch": 3, "at": "q = (0, 0, 1/5)", "equivalent_wavevectors": 2, "frequency_cm-1": 50, "speed_km_per_s": 6.3, "lifetime_ps": 40, "percent_of_heat": 2.3}, {"branch": 3, "at": "q = (1/11, 1/11, 0)", "equivalent_wavevectors": 4, "frequency_cm-1": 68, "speed_km_per_s": 6.6, "lifetime_ps": 23, "percent_of_heat": 2.2}, {"branch": 2, "at": "q = (0, 0, 1/5)", "equivalent_wavevectors": 2, "frequency_cm-1": 34, "speed_km_per_s": 4.3, "lifetime_ps": 56, "percent_of_heat": 1.5}, {"branch": 1, "at": "q = (0, 0, 1/5)", "equivalent_wavevectors": 2, "frequency_cm-1": 34, "speed_km_per_s": 4.3, "lifetime_ps": 56, "percent_of_heat": 1.5}], "heat_capacity_weighted_anharmonic_linewidth_percent_of_frequency": 1.9, "cubic_forces_at_classical_thermal_displacements_percent_of_harmonic": 26, "four_phonon_percent_of_heat_carrying_phonons_scattering": 10, "tunnelling_percent_of_conductivity": 4}, "structure": {"cell": {"a": 4.387, "c": 8.591}, "sites": [["Mg", "2a", 0, 0, 0], ["Zn", "4d", 0, 0.5, 0.25], ["Be", "2b", 0, 0, 0.5], ["O", "8i", 0.2212, 0.2212, 0.3888]], "relaxed_in": "r²SCAN", "starting_structure": "a calculated one from the Alexandria database"}, "ground_state": {"method": "r²SCAN", "program": "dft", "energy_above_hull_meV_per_atom": 76, "magnetic_order": "none"}, "notes_on_the_results": {"notes": ["The conductivity would be 12% higher without four-phonon scattering, and 1% lower in the relaxation-time approximation.", "Our own correction for the longest sound waves, which phono3py's mesh samples poorly, gives 11% of the conductivity.", "Tunnelling isn't calculated again for the mean values without four-phonon scattering, with one isotope of each element and in grains, but is held at 0.52 W/(m K).", "By the fitted force constants, the lowest optical mode at Γ is 170 cm⁻¹, moving the atoms mostly along c, with 95% of its kinetic energy on Zn; and the lowest mode of the waves that double the cell, at q = (1/2, 1/2, 0), is 98 cm⁻¹, with 65% of its kinetic energy on Zn, 21% on O and 14% on Mg.", "A separate calculation of its harmonic spectrum, by frozen waves, found no imaginary mode at its own wavevectors."]}, "run_times": {"this_property": ["Drawing of randomly displaced supercells: 2 s on 4 vCPUs (Intel Xeon).", "r²SCAN single point, 144 runs: from 4 s (24 atoms, 9 k-points) to 94 s (40 atoms, 12 k-points) on 4 vCPUs, summing to 34 min.", "r²SCAN DFPT permittivity and Born charges with their ground state (8 atoms, 200 k-points, further k-points of its own for the field's response): 12 s on 4 vCPUs (Intel Xeon 6975P-C).", "phono3py and FourPhonon, phonon Boltzmann transport with three-phonon scattering and randomly sampled four-phonon processes, after a fit of force constants to given forces (8 atoms, 1,210 three-phonon q-points): 3.2 min on 16 vCPUs (AMD EPYC).", "Together these used 3.2 vCPU-hours."]}}